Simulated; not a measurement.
{"formula": "Mg2HgZnSe4", "space_group": "I-42m", "property": "point defect", "of": {"defect": "Zn on Mg's site"}, "method": {"name": "r²SCAN+rVV10 supercell at one k-point, searched from several starting structures in PBEsol, corrected for its size, and set against HSE06's band edges", "program": "VASP 6.6.1, with our DFT code for the band edges and the permittivity, and pydefect 0.10.1 for the correction", "known_error": "This sort of defect wasn't checked systematically, but donors' levels deeper than 0.1 eV were 0.4 eV from measured ones on average, and anion vacancies' 0.6 eV; formation energies were 0.5 eV off for Schottky and Frenkel pairs, nearly all in halides, and a like calculation of neutral oxygen vacancies was 0.8 eV off."}, "notes": ["Charges from +2 to −2 were calculated, in a supercell of 48 atoms whose images lie 11.1 Å apart. There, at one mean-value k-point, away from Γ, VASP relaxed 16 defect structures with PBEsol, and then, with r²SCAN+rVV10, the best at each charge that the defect held. A relaxation stops, often at its first step in the second functional, once it is predicted to gain under 4 meV more in the first or 8 meV in the second, and that gain is counted. One that runs out of steps may have up to 50 meV left. The size correction (after Kumagai and Oba) uses a static permittivity of 9.8 to 10.1 by axis.", "An electron that might trap itself beside it wasn't sought. Only the nearest neighbours are listed, so longer bonds may be left out.", "The remaining notes are on the crystal's structure and ground state.", "The gap in r²SCAN+rVV10 is typically 20 to 30% too narrow, by our tests.", "With spin–orbit coupling a gap in r²SCAN+rVV10 is usually too narrow, so it needn't be nearer the real one than the gap without."], "values": {"host_band_gap_eV": 2.13, "stable_charges": [0], "transition_levels": [], "formation_energy_with_fermi_level_at_valence_band_top_eV": {"+2": 0.32, "0": 0.0}, "formation_energy_with_fermi_level_in_mid_gap_eV": 0.0, "growth_for_these_energies": {"favours_the_defect": "most", "chemical_potentials_from_elements_at_0_K_eV": {"Zn": -1.15, "Mg": -2.44}, "in_equilibrium_with": ["the phases into which the crystal would decompose, in its place", "solid MgSe from the Materials Project", "solid ZnSe from the Materials Project"]}}, "structure": {"cell": {"a": 5.936, "c": 11.681}, "sites": [["Mg", "4d", 0, 0.5, 0.25], ["Hg", "2a", 0, 0, 0], ["Zn", "2b", 0, 0, 0.5], ["Se", "8i", 0.2338, 0.2338, 0.3747]], "relaxed_in": "r²SCAN+rVV10", "starting_structure": "a calculated one from the Alexandria database"}, "ground_state": {"method": "r²SCAN+rVV10", "program": "our DFT code", "energy_above_hull_meV_per_atom": 29, "magnetic_order": "none"}, "notes_on_the_results": {"notes": ["Aligned by the mean electrostatic potential, HSE06's valence-band top lies 0.31 eV below r²SCAN+rVV10's, and its conduction-band bottom 0.21 eV above r²SCAN+rVV10's, whose gap is 1.61 eV with the supercell's settings. These values leave out spin–orbit coupling, which narrows the ground state's gap by 0.11 eV. Unless it is said below, a deep level stays put while those edges move, so its depth changes by that edge's shift.", "The defect is neutral at every Fermi level, with no level in the gap. No positive state was found to be stable in the gap (though the crossing (+2/0) lies only 0.16 eV inside the valence band).", "At a charge of 0, it has 4 Se at 2.45 Å, where Mg had 4 Se at 2.56 Å.", "At a charge of +2 it or the atoms near it can rearrange, but the best such structure that was found misses being stable by 0.31 eV where it comes nearest: it has 4 Se at 2.35 to 2.56 Å, where Mg had 4 Se at 2.56 Å, and lies 0.5 Å off the site, and one Se atom has moved 1.0 Å off its site, and two Se have formed a bond of 2.44 Å.", "These energies put the crystal 29 meV per atom above its competing phases of other formulas, which is within the functional's error, so it is taken as level with them, which narrows the chemical potentials' range or fixes them."]}, "run_times": {"this_property": ["Our DFT code, r²SCAN single point, 2 runs (8 atoms): 8 s (75 k-points) and 9 s (200 k-points) on 4 vCPUs (Intel Xeon 6975P-C).", "Our DFT code, r²SCAN single point with band energies, 3 runs (8 atoms): from 9 s (75 k-points, bands at 3 k-points) to 15 s (75 k-points, bands at 49 k-points) on 4 vCPUs, summing to 33 s.", "Our DFT code, HSE06 single point (8 atoms, 75 k-points): 30 s on 16 vCPUs (AMD EPYC).", "Our DFT code, r²SCAN DFPT Γ-point phonons, permittivity and Born charges with their ground state (8 atoms, 75 k-points, 7×7×7 k-mesh for the density and further k-points of its own for the field's response): 88 s on 4 vCPUs (AMD EPYC 9R45).", "pydefect, finite-size charge corrections, 14 runs: 2 to 3 s each on 4 vCPUs (AMD EPYC), summing to 36 s.", "Its runs, timed or not, include those on the perfect crystal, and any on an element, but not those behind its hull of competing phases."]}}